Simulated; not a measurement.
{"formula": "ScPO4", "space_group": "P6_422", "property": "spin–orbit splittings at the band edges", "method": {"name": "r²SCAN with spin–orbit coupling", "program": "dft", "known_error": "In our tests on 11 semiconductors with no atom heavier than tellurium, r²SCAN's split-off energies were typically 5% under the measured ones (in Carrier and Wei, arXiv:cond-mat/0403409), while its gaps are usually too narrow, and its spin splittings have had only one test against measurement (Sakano et al., arXiv:1205.3005)."}, "notes": ["The bands, and so the gap, were made self-consistent with spin–orbit coupling, with no atom moved.", "The remaining notes are on the crystal's structure and ground state.", "The gap in r²SCAN is typically 20 to 30% too narrow, by our tests."], "structure": {"cell": {"a": 5.501, "c": 12.234}, "sites": [["Sc", "3c", 0.5, 0, 0], ["P", "3d", 0.5, 0, 0.5], ["O", "12k", 0.1842, 0.4297, 0.7612]], "relaxed_in": "r²SCAN", "starting_structure": "a calculated one from the Open Quantum Materials Database"}, "values": {"r²SCAN_gap_without_the_coupling_eV": 5.73, "r²SCAN_gap_with_the_coupling_eV": 5.72, "valence_top_at": "Γ", "conduction_bottom_at": "Γ", "valence_spin_splitting_meV": 0, "valence_spin_splitting_coefficient_α_eV_Å": "under 0.05", "conduction_spin_splitting_meV": 0, "conduction_spin_splitting_coefficient_α_eV_Å": "under 0.05"}, "measured": ["Measured on ScPO4 (I41/amd): band gap 7.2 eV.", "Measured on ScPO4 (I41/amd): optical gap 7.0 eV (single crystal, excitonic)."], "ground_state": {"method": "r²SCAN", "program": "dft", "energy_above_hull_meV_per_atom": 156, "magnetic_order": "none"}, "notes_on_the_results": {"notes": ["Without the coupling, neither edge is a threefold level that lies clear of the other bands, so no split-off energy is given.", "Spins at the valence edge: the band's two branches lie within 1 meV of each other. Near Γ they have no splitting that is linear in k, or one with a coefficient under 0.05 eV Å. The fit gives about 0.039, which is too small to be resolved here.", "Spins at the conduction edge: the band's two branches lie within 1 meV of each other. Near Γ they have no splitting that is linear in k, or one with a coefficient under 0.05 eV Å.", "The remaining notes are on the crystal's structure and ground state.", "The crystal lies 156 meV per atom above another structure of this formula, a measured one (COD 9001949) in space group I4_1/amd."]}, "run_times": {"this_property": ["r²SCAN+SOC single point with band energies (18 atoms, 32 k-points, with a search for the band edges over many further k-points): 23 s on 16 vCPUs (AMD EPYC)."]}}